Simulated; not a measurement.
{"formula": "Ca4Pt2AgAu", "space_group": "R-3m", "property": "orbital make-up of the electronic states", "method": {"name": "r²SCAN, with Löwdin's projections of the states", "program": "our DFT code", "known_error": "In our tests on 61 crystals, our DFT code and VASP agreed within 0.05 eV on a centre and 1 point on a share nine times in ten, but another choice of orbitals often changes a share by 10 to 60% of itself, and typically moves a centre by 0.1 eV, or by 0.3 for an early metal's d and 0.7 for a metal's p."}, "notes": ["Our DFT code projects the states on free atoms' orbitals, made orthogonal by Löwdin's method, and our own script averages over energy, so counts and shares are approximate.", "A shell's centre is the mean energy of the middle 80% of its filled states, over all its element's atoms, and its marks are the means around their 10% and 90% points. Its count includes its share of the bonds, so a formally empty shell has one too.", "Energies are from the Fermi level, and states are counted down to −12 eV. A shell may have gaps between its marks, so its centre is a mean and needn't be a level. Weight in a distant band can pull a mark far out, and the centre too.", "Densities of states are of both spins, and are converged to about 5%, except beside narrow peaks and in dips. Those at the Fermi level are averaged over about 0.1 eV, so beside a steep edge they take in its tail.", "The empty d shell of Ca is projected on for the shares, and not for the counts.", "The d shell of Ca is wide enough to take in part of the neighbours' states, so its weight at the Fermi level can be too high.", "These states are calculated without spin–orbit coupling, which would split Au 5d and Pt 5d."], "caution": "Some of these results are doubtful; see the notes after them.", "values": {"filled_shells": {"Pt 5d": {"electrons_per_atom": 9.5, "centre_eV": -2.82, "lower_mark_eV": -3.5, "upper_mark_eV": -2.3}, "Ag 4d": {"electrons_per_atom": 9.9, "centre_eV": -5.3, "lower_mark_eV": -5.5, "upper_mark_eV": -4.9}, "Au 5d": {"electrons_per_atom": 9.8, "centre_eV": -4.98, "lower_mark_eV": -5.2, "upper_mark_eV": -4.4}}, "states_at_the_fermi_level_per_eV_per_atom": 0.5, "mean_states_per_eV_per_atom_in_ranges_from_the_fermi_level": {"−1.5 to 0 eV": 0.25, "−0.3 to 0 eV": 0.35, "0 to 0.3 eV": 0.6, "0 to 1.5 eV": 0.55}, "shares_at_the_fermi_level_percent": {"Ca 3d": 53, "Pt 5d": 6, "Au 5d": 1, "Ag 4d": 1, "the rest": 40}, "states_at_the_fermi_level_per_eV_per_atom_of_its_element": {"Ca 3d": 0.53, "Pt 5d": 0.12, "Ag 4d": 0.021, "Au 5d": 0.028}}, "structure": {"cell": {"a": 5.01, "c": 24.593}, "sites": [["Ca", "6c", 0, 0, 0.1264], ["Ca", "6c", 0, 0, 0.3764], ["Pt", "6c", 0, 0, 0.2527], ["Ag", "3a", 0, 0, 0], ["Au", "3b", 0, 0, 0.5]], "relaxed_in": "r²SCAN", "starting_structure": "a calculated one from the Alexandria database"}, "ground_state": {"method": "r²SCAN", "program": "our DFT code", "energy_above_hull_meV_per_atom": 37, "magnetic_order": "none"}, "notes_on_the_results": {"notes": ["Within 1.5 eV of the Fermi level the density of states, per eV and atom and averaged over about 0.1 eV, is highest (0.61) at +0.25 eV. Within 1.5 eV of the Fermi level it is lowest (0.18) at −0.65 eV.", "The rest of the states lies in shells that aren't named, such as most elements' outer s, or in no orbital, as between the atoms. At the Fermi level it is so large that the named shells are a poor description. Most metals' empty p shells aren't projected on, so their neighbours' counts and shares take in part of that weight."]}, "run_times": {"this_property": ["Our DFT code, r²SCAN single point with density of states, 2 runs (8 atoms, 8×8×8 k-mesh, 15×15×15 k-mesh for the density of states): 14 to 15 s each on 16 vCPUs (AMD EPYC).", "Of these, the runs added for the analysis of the shells (methods run: r²SCAN) used 4.0 vCPU-minutes.", "Of these, the runs added for the analysis of the Fermi level (methods run: r²SCAN) used 3.7 vCPU-minutes.", "A calculation may also rest on runs that weren't added for it."]}}